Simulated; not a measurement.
{"formula": "Co4NiRh2Pt2", "space_group": "C2/m", "property": "magnetic ground state among collinear orders", "method": {"name": "r²SCAN", "program": "dft", "known_error": "On metals of V to Ni other than oxides and halides in our tests, it told rightly whether a magnet has a net moment or is an antiferromagnet in 82 of 96, made strong magnets' net moments 14% too large on average, and gave moments to 13 of 22 that have no magnetic order. Its competing phases and elements may have used any of our builds. Put on one zero, their energies agreed within 0.13 meV per atom in nine of ten, but about one magnetic run in fifty ended in another state."}, "notes": ["The moments are spins alone, and a site's is that within a sphere whose radius is about 0.4 of its atom's shortest bond.", "A label such as Co1 counts that element's sites, in the structure's order.", "The values with spin–orbit coupling rest on a further run, with no atom moved and the spins started along c. All the others leave it out.", "Moments that are too large can reverse the polarisation's sign, as they do in iron.", "r²SCAN puts the magnetic metals Cr, Fe and Co too low in energy beside many of their compounds, so one that has been made can seem unstable, most of all where that element is among its competing phases.", "In our tests r²SCAN made most magnetic metals' net moments too large, a few by over half. A weak moment can be several times too large, and even a large one may not be real.", "The magnetic orders were compared without spin–orbit coupling, which is strong on Rh, and can change which is lowest."], "caution": "Some of these results are doubtful; see the notes after them.", "values": {"magnetic_order": "ferromagnetic", "kind_of_order_is_decided_in_this_method": true, "net_moment_μB_per_formula_unit": 11.61, "magnetisation_T": 1.18, "site_moments_μB": {"Co1": 2.16, "Co2": 2.2, "Ni": 0.89, "Rh": 0.9, "Pt": 0.39}, "spin_polarisation_at_fermi_level_percent": -63, "with_spin_orbit": {"sizes_of_spin_moments_μB": {"Co": 2.17, "Ni": 0.87, "Rh": 0.89, "Pt": 0.38}, "net_spin_moment_μB_per_formula_unit": 11.44}, "without_it_on_the_same_k_points": {"sizes_of_spin_moments_μB": {"Co": 2.17, "Ni": 0.88, "Rh": 0.9, "Pt": 0.38}, "net_spin_moment_μB_per_formula_unit": 11.51}, "list_of_orders": [{"order": "parallel spins", "energy_meV_per_magnetic_atom": 0}, {"order": "spins opposed in none of the Co1–Rh pairs at 2.52 Å, none of the Co1–Co1 pairs at 2.52 Å, none of the Co2–Rh pairs at 2.55 Å and all of the Rh–Rh pairs at 2.58 Å (0.4 μB on Rh)", "energy_meV_per_magnetic_atom": 92}, {"order": "spins opposed in none of the Co1–Rh pairs at 2.52 Å, all of the Co1–Co1 pairs at 2.52 Å, none of the Co2–Rh pairs at 2.55 Å and none of the Rh–Rh pairs at 2.58 Å (0.4 μB on Rh)", "energy_meV_per_magnetic_atom": 170}, {"order": "spins opposed in all of the Co1–Rh pairs at 2.52 Å, all of the Co1–Co1 pairs at 2.52 Å, none of the Co2–Rh pairs at 2.55 Å and none of the Rh–Rh pairs at 2.58 Å (0.6 μB on Rh)", "energy_meV_per_magnetic_atom": 182}]}, "structure": {"cell": {"a": 11.194, "b": 3.663, "c": 5.902, "beta": 108.39}, "sites": [["Co", "4i", 0.2234, 0, 0.3452], ["Co", "4i", 0.4416, 0, 0.6619], ["Ni", "2a", 0, 0, 0], ["Rh", "4i", 0.1114, 0, 0.654], ["Pt", "4i", 0.3404, 0, 0.9923]], "relaxed_in": "r²SCAN", "starting_structure": "a calculated one from the Alexandria database"}, "ground_state": {"method": "r²SCAN", "program": "dft", "energy_above_hull_meV_per_atom": 47}, "notes_on_the_results": {"notes": ["By their coarse meshes of k-points, the list's energies can be several meV off.", "The polarisation is averaged over about 0.1 eV, and is negative since it favours the minority spin.", "This is the lowest state found from 38 collinear starts. The list's distances and energies, per Co or Ni atom, are from rougher runs with fewer k-points, on the structure relaxed from parallel spins. With the two compared states relaxed and with the full k-points, the best other state lies 87 meV per Co or Ni atom higher. The list leaves out further states, from +172 up."]}}